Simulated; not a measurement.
{"formula": "Nb3SeBr6Cl", "space_group": "P3m1", "property": "electric field gradients and quadrupole couplings", "method": {"name": "r²SCAN+rVV10", "program": "dft", "known_error": "In our tests on 74 crystals, 83 quadrupole couplings of various elements lay typically 10% from the measured ones, and within 25% four times in five, though small ones can be far off."}, "notes": ["The gradients are for atoms at rest. Vzz is the tensor's principal value of largest size. A coupling is the size of eQVzz/h, for the isotope's tabulated quadrupole moment Q (Stone, IAEA, INDC(NDS)-0833, 2021). A site's number counts its element's sites in the structure's order."], "caution": "Some of these results are doubtful; see the notes after them.", "values": {"sites": {"Nb": {"Vzz_1e21_V_per_m2": -9.21, "asymmetry": 0.01, "isotope": "93Nb", "quadrupole_coupling_size_MHz": 71.3, "highest_NQR_line_MHz": 11.9}, "Se": {"Vzz_1e21_V_per_m2": -2.12, "asymmetry": 0.0}, "Br1": {"Vzz_1e21_V_per_m2": -17.1, "asymmetry": 1.0, "isotope": "79Br", "quadrupole_coupling_size_MHz": 128, "highest_NQR_line_MHz": 73.8}, "Br2": {"Vzz_1e21_V_per_m2": -12.0, "asymmetry": 0.54, "isotope": "79Br", "quadrupole_coupling_size_MHz": 89.3, "highest_NQR_line_MHz": 46.7}, "Cl": {"Vzz_1e21_V_per_m2": -5.74, "asymmetry": 0.0, "Vzz_axis": "along c", "isotope": "35Cl", "quadrupole_coupling_size_MHz": 11.3, "highest_NQR_line_MHz": 5.67}}}, "structure": {"cell": {"a": 7.079, "c": 6.443}, "sites": [["Nb", "3d", 0.1369, 0.8631, 0], ["Se", "1a", 0, 0, 0.29], ["Br", "3d", 0.5018, 0.4982, 0.2259], ["Br", "3d", 0.83, 0.17, 0.7372], ["Cl", "1b", "1/3", "2/3", 0.8051]], "relaxed_in": "r²SCAN+rVV10", "starting_structure": "a calculated one, made by putting other elements into a structure from the Materials Project or the Crystallography Open Database and relaxing it with the learned potential PET-OMat"}, "ground_state": {"method": "r²SCAN+rVV10", "program": "dft", "energy_above_hull_meV_per_atom": 9, "magnetic_order": "none"}, "notes_on_the_results": {"notes": ["By Löwdin's projections, Cl's p orbital along the axis of Vzz holds 1.88 electrons, and the two across it 1.78 each on average. These counts move charge from anions to cations, so they compare only between sites with like neighbours, and to about 0.03 electron. In our tests an imbalance of under 0.2 electron followed the gradient poorly.", "Where the asymmetry is near 1, Vzz's sign and axis say little.", "The remaining notes are on the crystal's structure and ground state.", "At its size, the gap in r²SCAN+rVV10 is typically 20 to 40% too narrow, by our tests, and can be under half the real one."]}, "run_times": {"this_property": ["r²SCAN+rVV10 single point with electric field gradients (11 atoms, 162 k-points): 32 s on 4 vCPUs (Intel Xeon).", "r²SCAN+rVV10 single point (11 atoms, 162 k-points): 42 s on 4 vCPUs (Intel Xeon).", "Together these used 4.9 vCPU-minutes."]}}